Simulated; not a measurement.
{"formula": "Sr2Pd4AgSn3", "space_group": "P-4m2", "property": "electric field gradients and quadrupole couplings", "method": {"name": "r²SCAN", "program": "our DFT code", "known_error": "In our tests on 74 crystals, 83 quadrupole couplings of various elements lay typically 10% from the measured ones, and within 25% four times in five, though small ones can be far off."}, "notes": ["The gradients are for atoms at rest. Vzz is the tensor's principal value of largest size. A coupling is the size of eQVzz/h, for the isotope's tabulated quadrupole moment Q (Stone, IAEA, INDC(NDS)-0833, 2021). A site's number counts its element's sites in the structure's order.", "Spin–orbit coupling is left out, which can move the gradients at and beside Sn. In our tests it moved some heavy elements' by next to nothing, and Bi's in Bi₂Se₃ by over half."], "caution": "Some of these results are doubtful; see the notes after them.", "structure": {"cell": {"a": 4.588, "c": 10.86}, "sites": [["Sr", "2g", 0, 0.5, 0.2524], ["Pd", "1a", 0, 0, 0], ["Pd", "1b", 0.5, 0.5, 0], ["Pd", "2g", 0, 0.5, 0.6346], ["Ag", "1c", 0.5, 0.5, 0.5], ["Sn", "1d", 0, 0, 0.5], ["Sn", "2g", 0, 0.5, 0.8764]], "relaxed_in": "r²SCAN", "starting_structure": "a calculated one from the Alexandria database"}, "values": {"sites": {"Sr": {"Vzz_1e21_V_per_m2": -0.98, "asymmetry": 0.88, "isotope": "87Sr", "quadrupole_coupling_size_MHz": 7.23, "highest_NQR_line_MHz": 1.13}, "Pd1": {"Vzz_1e21_V_per_m2": 3.3, "asymmetry": 0.0, "Vzz_axis": "along c", "isotope": "105Pd", "quadrupole_coupling_size_MHz": 52.7, "highest_NQR_line_MHz": 15.8}, "Pd2": {"Vzz_1e21_V_per_m2": 3.31, "asymmetry": 0.0, "Vzz_axis": "along c", "isotope": "105Pd", "quadrupole_coupling_size_MHz": 52.9, "highest_NQR_line_MHz": 15.9}, "Pd3": {"Vzz_1e21_V_per_m2": 2.7, "asymmetry": 0.24, "Vzz_axis": "at right angles to c", "isotope": "105Pd", "quadrupole_coupling_size_MHz": 43.1, "highest_NQR_line_MHz": 12.8}, "Ag": {"Vzz_1e21_V_per_m2": 4.45, "asymmetry": 0.0}, "Sn1": {"Vzz_1e21_V_per_m2": -10.1, "asymmetry": 0.0}, "Sn2": {"Vzz_1e21_V_per_m2": -1.92, "asymmetry": 0.38}}}, "ground_state": {"method": "r²SCAN", "program": "our DFT code", "energy_above_hull_meV_per_atom": 8, "magnetic_order": "none"}, "notes_on_the_results": {"notes": ["By Löwdin's projections, Pd1's d orbitals hold 9.36 electrons, and dxy + dx²−y² − (dxz + dyz)/2 − dz² is −0.03, with z along the axis of Vzz; Pd2's d orbitals hold 9.36 electrons, and dxy + dx²−y² − (dxz + dyz)/2 − dz² is −0.03, with z along the axis of Vzz; Pd3's d orbitals hold 9.42 electrons, and dxy + dx²−y² − (dxz + dyz)/2 − dz² is −0.10, with z along the axis of Vzz. These counts move charge from anions to cations, so they compare only between sites with like neighbours, and to about 0.03 electron. A positive imbalance makes Vzz more positive, but uneven p orbitals, which aren't counted, often outweigh it.", "The gradient at Pd1, Pd2 and Pd3 is what is left of large parts that cancel. In our repeats of gradients over 0.3 × 10²¹ V/m² that passed our other checks, our DFT code's and VASP's sizes differed by over a quarter at 3 of 36 sites of Pd and 12 of 55 of Pt.", "At Sr, Ag, Sn1 and Sn2, a coarser mesh of k-points may change the gradient by up to a quarter, or by 0.04 × 10²¹ V/m² where it is small.", "Where the asymmetry is near 1, Vzz's sign and axis say little."]}, "run_times": {"this_property": ["Our DFT code, r²SCAN single point with electric field gradients (10 atoms, 1,690 k-points): 31 s on 16 vCPUs (AMD EPYC).", "Our DFT code, r²SCAN single point with electric field gradients (10 atoms, 784 k-points): 60 s on 4 vCPUs (AMD EPYC).", "Our DFT code, r²SCAN single point (10 atoms, 384 k-points): 48 s on 4 vCPUs (AMD EPYC).", "Together these used 15 vCPU-minutes."]}}